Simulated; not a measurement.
{"formula": "C18H17NO4", "space_group": "P-1", "property": "orbital make-up of the electronic states", "method": {"name": "r²SCAN+rVV10, with Löwdin's projections of the states", "program": "our DFT code", "known_error": "In our tests on 61 crystals, our DFT code and VASP agreed within 0.05 eV on a centre and 1 point on a share nine times in ten, but another choice of orbitals often changes a share by 10 to 60% of itself, and typically moves a centre by 0.1 eV, or by 0.3 for an early metal's d and 0.7 for a metal's p."}, "notes": ["Our DFT code projects the states on free atoms' orbitals, made orthogonal by Löwdin's method, and our own script averages over energy, so counts and shares are approximate.", "A shell's centre is the mean energy of the middle 80% of its filled states, over all its element's atoms, and its marks are the means around their 10% and 90% points. Its count includes its share of the bonds, so a formally empty shell has one too.", "Energies are from the valence-band top, and states are counted down to −12 eV. A shell may have gaps between its marks, so its centre is a mean and needn't be a level. Weight in a distant band can pull a mark far out, and the centre too.", "The shares of the highest filled and the lowest empty state are means over any states that are degenerate with them. Those within 0.3 eV can differ, since a flatter band nearby can outweigh that state.", "The rest of the states lies in shells that aren't named, such as most elements' outer s, or in no orbital, as between the atoms.", "The remaining notes are on the crystal's structure and ground state.", "In a crystal of molecules, the gap in r²SCAN+rVV10 was typically 35 to 45% narrower than by G₀W₀ in our tests."], "caution": "Some of these results are doubtful; see the notes after them.", "structure": {"cell": {"a": 7.335, "b": 9.71, "c": 11.217, "alpha": 92.06, "beta": 98.57, "gamma": 109.35}, "sites": [["C", "2i", 0.0122, 0.3919, 0.1667], ["C", "2i", 0.0377, 0.3734, 0.2908], ["C", "2i", 0.0661, 0.7739, 0.541], ["C", "2i", 0.073, 0.3263, 0.5397], ["C", "2i", 0.0904, 0.753, 0.6675], ["C", "2i", 0.1357, 0.7108, 0.9137], ["C", "2i", 0.1862, 0.4779, 0.3784], ["C", "2i", 0.1663, 0.0329, 0.1711], ["C", "2i", 0.2406, 0.8555, 0.7505], ["C", "2i", 0.2091, 0.0322, 0.3066], ["C", "2i", 0.263, 0.8345, 0.8723], ["C", "2i", 0.2528, 0.3453, 0.9141], ["C", "2i", 0.335, 0.6093, 0.3731], ["C", "2i", 0.343, 0.5625, 0.57], ["C", "2i", 0.3883, 0.6831, 0.2643], ["C", "2i", 0.3837, 0.2694, 0.872], ["C", "2i", 0.4321, 0.6619, 0.4934], ["C", "2i", 0.4158, 0.1957, 0.472], ["H", "2i", 0.0988, 0.3171, 0.6359], ["H", "2i", 0.1083, 0.4877, 0.1332], ["H", "2i", 0.0694, 0.9247, 0.1307], ["H", "2i", 0.0773, 0.0114, 0.3476], ["H", "2i", 0.1625, 0.8723, 0.5112], ["H", "2i", 0.1529, 0.697, 1.0097], ["H", "2i", 0.0961, 0.1132, 0.1461], ["H", "2i", 0.1208, 0.3284, 0.8475], ["H", "2i", 0.2071, 0.3021, 0.9974], ["H", "2i", 0.2781, 0.9515, 0.3329], ["H", "2i", 0.3376, 0.9508, 0.7165], ["H", "2i", 0.3307, 0.4632, 0.9327], ["H", "2i", 0.3018, 0.0586, 0.1337], ["H", "2i", 0.3066, 0.1524, 0.8465], ["H", "2i", 0.378, 0.9143, 0.9364], ["H", "2i", 0.3723, 0.5634, 0.667], ["H", "2i", 0.5113, 0.2819, 0.9409], ["O", "2i", 0.297, 0.7494, 0.2062], ["O", "2i", 0.3451, 0.1765, 0.3532], ["O", "2i", 0.3625, 0.1039, 0.5427], ["O", "2i", 0.4509, 0.3361, 0.7657], ["N", "2i", 0.1962, 0.4514, 0.5008]], "relaxed_in": "r²SCAN+rVV10", "starting_structure": "a measured one from the Crystallography Open Database"}, "values": {"filled_shells": {"C 2p": {"electrons_per_atom": 2.7, "centre_eV": -5.55, "lower_mark_eV": -9.6, "upper_mark_eV": -1.8}, "H 1s": {"electrons_per_atom": 0.7, "centre_eV": -6.07, "lower_mark_eV": -10.4, "upper_mark_eV": -3.5}, "O 2p": {"electrons_per_atom": 4.4, "centre_eV": -4.66, "lower_mark_eV": -8.6, "upper_mark_eV": -1.9}, "N 2p": {"electrons_per_atom": 2.8, "centre_eV": -6.5, "lower_mark_eV": -10.1, "upper_mark_eV": -2.2}}, "shares_within_0.3_eV_of_the_valence_band_top_percent": {"C 2p": 93, "O 2p": 3, "N 2p": 2, "the rest": 1}, "shares_within_0.3_eV_of_the_conduction_band_bottom_percent": {"C 2p": 85, "O 2p": 9, "H 1s": 1, "N 2p": 1, "the rest": 4}, "shares_of_the_highest_filled_state_percent": {"C 2p": 93, "O 2p": 4, "N 2p": 2, "the rest": 1}, "shares_of_the_lowest_empty_state_percent": {"C 2p": 81, "O 2p": 14, "H 1s": 1, "the rest": 4}}, "ground_state": {"method": "r²SCAN+rVV10", "program": "our DFT code", "energy_above_hull_meV_per_atom": 185, "magnetic_order": "none"}, "notes_on_the_results": {"notes": ["What a shell has below the lowest energy that is counted, as in the 2s bands of N, O and F, is left out, so its count can be short. That limit may run through a band here, so the marks and centres of H 1s and N 2p may depend on it.", "The remaining notes are on the crystal's structure and ground state.", "Its volume ends 7% smaller than in the measured structure from which it began. The calculation leaves out thermal and zero-point expansion."]}, "run_times": {"this_property": ["Our DFT code, r²SCAN+rVV10 single point with density of states (80 atoms, 36 k-points, 240-point k-mesh for the density of states): 9.1 min on 16 vCPUs (Intel Xeon)."]}}